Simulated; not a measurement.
{"formula": "CaMg2Pd2Sn2", "space_group": "R-3m", "property": "relaxed structure and formation energy", "method": {"name": "r²SCAN", "program": "dft", "known_error": "On alloys and other crystals with few anions or none in our tests, it missed measured formation enthalpies by 0.05 eV per atom and volumes by 1.5% on average. Its competing phases and elements may have used any of our builds. Put on one zero, their energies agreed within 0.13 meV per atom in nine of ten, but about one magnetic run in fifty ended in another state."}, "notes": ["A learned potential took the relaxation's first steps, and DFT finished it. No distortion of lower symmetry was looked for, except any that an order of spins or orbitals brings, so the crystal may be unstable against one.", "The values with spin–orbit coupling rest on a further run, with no atom moved. All the others leave it out.", "The hull is built from a list of measured and predicted phases of these elements, in the same method. Most of those were relaxed by a learned potential and then loosely by DFT, which in a few left the potential's cell as it was.", "In our tests the cohesive energies of 22 transition metals missed by 0.4 eV per atom on average, and a compound carries its elements' errors in proportion.", "The states at the Fermi level are averaged over about 0.1 eV.", "Our list of phases has no other structure of this formula, so none was compared.", "r²SCAN puts grey tin, the reference for Sn, about 0.1 eV per atom too far below white tin, the metal (against the real difference in Mehl et al., arXiv:2010.07168). So a metal's formation energy can be about 0.1 eV too high for each Sn atom, as our fit to measured intermetallics also finds, with a wide scatter. That changes its energy above the hull only where elemental Sn is a competing phase."], "structure": {"cell": {"a": 4.518, "c": 25.744}, "sites": [["Ca", "3a", 0, 0, 0], ["Mg", "6c", 0, 0, 0.1389], ["Pd", "6c", 0, 0, 0.4421], ["Sn", "6c", 0, 0, 0.2563]], "relaxed_in": "r²SCAN", "before_relaxation": {"source": "a calculated one from the Alexandria database", "space_group": "R-3m", "cell": {"a": 4.553, "c": 25.616}, "sites": [["Ca", "3a", 0, 0, 0], ["Mg", "6c", 0, 0, 0.139], ["Pd", "6c", 0, 0, 0.442], ["Sn", "6c", 0, 0, 0.2579]]}}, "values": {"formation_energy_eV_per_atom": -0.585, "energy_above_hull_meV_per_atom": 85, "cohesive_energy_eV_per_atom": 3.47, "band_gap_eV": 0.0, "states_at_fermi_level_per_eV_per_atom": 0.45, "unenhanced_sommerfeld_coefficient_mJ_per_K2_per_mol_of_atoms": 1.07, "density_g_per_cm3": 5.9, "volume_Å3_per_atom": 21.67, "magnetic_order": "none", "formation_energy_with_spin_orbit_eV_per_atom": -0.584, "band_gap_with_spin_orbit_eV": 0.0, "states_at_fermi_level_with_spin_orbit_per_eV_per_atom": 0.45, "dimensions_of_bonding": 3, "is_polar": false, "nearest_neighbours_Å": {"Mg–Pd": 2.72, "Pd–Sn": 2.73, "Ca–Sn": 3.28}, "neighbours": {"Ca": "6 Sn at 3.28 Å and 2 Mg at 3.58 Å", "Mg": "3 Pd at 2.72 Å, 3 Mg at 2.97 Å, 4 Sn (1 at 3.02 and 3 at 3.06 Å) and 1 Ca at 3.58 Å [3 more Pd at 3.42 Å]", "Pd": "3 Mg at 2.72 Å, 3 Sn at 2.73 Å and 1 Pd at 2.98 Å", "Sn": "3 Pd at 2.73 Å, 4 Mg (1 at 3.02 and 3 at 3.06 Å) and 3 Ca at 3.28 Å"}, "shortest_distances_of_other_pairs_Å": {"Ca–Pd": 3.83}, "lowest_mixture_of_other_formulas": [{"formula": "Mg2Pd3Sn2", "space_group": "R3m", "share_of_atoms": 0.5, "formation_energy_eV_per_atom": -0.64, "structure_is_from": "OQMD"}, {"formula": "CaMgSn", "space_group": "Pnma", "share_of_atoms": 0.321, "formation_energy_eV_per_atom": -0.65, "structure_is_from": "the Materials Project"}, {"formula": "CaPdSn", "space_group": "Pnma", "share_of_atoms": 0.107, "formation_energy_eV_per_atom": -0.843, "structure_is_from": "the Materials Project"}, {"formula": "MgPd", "space_group": "Pm-3m", "share_of_atoms": 0.071, "formation_energy_eV_per_atom": -0.717, "structure_is_from": "the Materials Project"}], "energy_above_that_mixture_meV_per_atom": 85}, "notes_on_the_results": {"notes": ["The formation energy is relative to fcc Ca, hcp Mg, fcc Pd (ferromagnetic in r²SCAN, unlike the real metal; the moments lower that metal by about 10 meV per Pd atom) and grey Sn.", "No lower state came from starting with parallel or opposed spins."]}, "run_times": {"relaxation_and_ground_state": ["The learned potential PET-MAD, first guess at the structure, which DFT may not use (7 atoms): 14 s on 4 vCPUs (AMD EPYC).", "r²SCAN single point, 8 runs: from 5 s (7 atoms, 64 k-points, spin-polarised) to 19 s (14 atoms, 128 k-points, spin-polarised, light settings) on 4 vCPUs, summing to 88 s.", "r²SCAN single point, 2 runs (14 atoms, 128 k-points, spin-polarised, light settings): 10 s each on 16 vCPUs (AMD EPYC).", "r²SCAN relaxation (7 atoms, 256 k-points, 5 steps): 13 s on 4 vCPUs (AMD EPYC).", "r²SCAN relaxation (7 atoms, 722 k-points, 4 steps): 11 s on 16 vCPUs (AMD EPYC).", "r²SCAN single point with band energies (7 atoms, 338 k-points, bands at 156 k-points): 18 s on 4 vCPUs (AMD EPYC).", "r²SCAN single point with density of states (7 atoms, 196 k-points, 1,568-point k-mesh for the density of states): 9 s on 4 vCPUs (Intel Xeon).", "r²SCAN+SOC single point with density of states (7 atoms, 196 k-points, 1,568-point k-mesh for the density of states): 23 s on 16 vCPUs (AMD EPYC).", "Together these used 24 vCPU-minutes."]}}